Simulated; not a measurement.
{"material": "amorphous Si₀.₈Ta₀.₂O₂.₁ on InGaAs₂", "family": "amorphous insulators on silicon, germanium and other cubic channels", "design": {"channel": "InGaAs2", "host": "Si", "guest": "Ta", "share": 0.2, "nitrogen": 0}, "what": "one periodic stack of amorphous Si₀.₈Ta₀.₂O₂.₁ and InGaAs₂(001), with two interfaces", "formula": "Ga24In24Ta10As40O117Si40", "method": "A stack is periodic, with two abrupt interfaces on InGaAs₂(001), and has no native oxide, interlayer, hydrogen or fixed charge. Both of the channel's faces end in Ga and In. The insulator has just enough extra anions to take the electrons of the faces' cut bonds. The channel is an unstrained, ordered cell of eight atoms, and not a random alloy. The insulator was melted and quenched between the faces by the learned potential PET-MAD, with every mass set to 25 u, under restraints that keep the channel whole, its back bonds free of anions, the anions apart and the film unpolarised. Then r²SCAN relaxed it for up to about eight steps at one k-point, with the channel's inner planes held, and lined up the two sides by the potentials at their atoms. The insulator's edges are medians over 6 cells of the glass alone, which PET-MAD quenched and r²SCAN relaxed. They are from PBE0 with 1/ε∞ of exact exchange, in one snapshot of PET-MAD's zero-point and 300 K vibrations. The channel's edges are HSE06's at r²SCAN's lattice, with the valence edge raised as spin–orbit coupling raises r²SCAN's. The code is our DFT code, but for the channel's lattice and spin–orbit shift and the glass's ε∞, which are VASP's.", "check_against_measurements": {"summary": "This method failed its check, against internal photoemission from one group on 12 channels and photoemission from seven groups on silicon. Between channels, a change in the insulator's conduction edge over the channel's valence edge was 0.68 eV off (root mean square), where 0.5 was allowed and predicting no change gives 0.70. A change of insulator was 0.69 eV off for electrons, against 0.64, and 0.87 for holes, against 0.92. Without silica, both were about twice as far off as predicting no change. Against internal photoemission, the conduction edges of insulators other than silica lay 0.5 eV too low on silicon, on average, and 0.5 eV too high on germanium. Barriers for holes were 0.7 eV too high on average, and Al₂O₃'s and HfO₂'s on silicon 0.9 to 2.3 eV too high. Nine of the alloy channels weren't compared, SiGe among them. The channel's gap, which the barrier for electrons subtracts, is unchecked, as are the density, the permittivity and the bonds.", "properties": {}}, "caveats": ["The potential feels no long-range field, and it sets where the ions near the interface end up, and so the interface's dipole. Melting eight pairs again in r²SCAN moved their mean barriers by up to 0.7 eV, and the standard errors leave that out.", "A stack has a gap if r²SCAN gives it over 0.3 eV at its one k-point. The others are averaged in, and the mean is unsound if they are the majority.", "By our own rule, a cell is partly crystallised if its cations' strongest Bragg peak is over half a perfect crystal's. Glassy ones have 0.15 to 0.4 of it, and some lie between.", "The hybrid's gaps of these glasses can miss those of real films by about 2 eV either way. Silica's is 9.9 eV against a measured 8.9 (Afanas'ev and Stesmans, 2000)."], "this_stack": {"electron_barrier_ev": 2.707, "hole_barrier_ev": 5.015, "r2scan_gap_at_one_k_point_ev": 1.366}, "mean_of_all_stacks": {"electron_barrier_ev": 3.354, "hole_barrier_ev": 4.369, "percent_with_a_gap": 100.0}, "partly_crystallised": false, "strongest_bragg_peak_of_the_cations": 0.151, "mean_atom_of_the_channel_faces": {"bonds_to_insulator_anions": 2.125, "bonds_to_insulator_cations": 0.0, "bonds_along_the_face": 0.0, "share_with_under_four_bonds": 0.0}, "largest_force_left_ev_angstrom": 0.331, "quench_ps": 13.8, "structure_from_learned_potential": {"lattice_angstrom": [[11.782, 0.0, 0.0], [0.0, 11.782, 0.0], [0.0, 0.0, 34.165]], "sites_fractional": [["Ga", 0.9637, 0.9869, 0.4374], ["In", 0.2674, 0.2773, 0.4328], ["Ga", 0.9849, 0.5161, 0.4334], ["In", 0.2783, 0.7515, 0.4332], ["Ga", 0.4823, 0.0007, 0.4277], ["In", 0.7968, 0.2881, 0.435], ["Ga", 0.5523, 0.5265, 0.4244], ["In", 0.7628, 0.7464, 0.4308], ["As", 0.1083, 0.3806, 0.3916], ["As", 0.385, 0.1399, 0.3864], ["As", 0.1213, 0.8685, 0.388], ["As", 0.4034, 0.6277, 0.3864], ["As", 0.6367, 0.3737, 0.3864], ["As", 0.8896, 0.131, 0.3897], ["As", 0.6147, 0.8748, 0.3907], ["As", 0.889, 0.6317, 0.3832], ["Ga", 0.004, 0.2519, 0.3458], ["In", 0.248, 0.9995, 0.3458], ["Ga", 0.0098, 0.7574, 0.3435], ["In", 0.2511, 0.4999, 0.3474], ["Ga", 0.508, 0.2591, 0.3443], ["In", 0.7514, 0.005, 0.347], ["Ga", 0.5065, 0.7544, 0.3435], ["In", 0.7544, 0.5045, 0.3426], ["As", 0.1151, 0.125, 0.3017], ["As", 0.385, 0.375, 0.3017], ["As", 0.1151, 0.625, 0.3017], ["As", 0.385, 0.875, 0.3017], ["As", 0.6151, 0.125, 0.3017], ["As", 0.885, 0.375, 0.3017], ["As", 0.6151, 0.625, 0.3017], ["As", 0.885, 0.875, 0.3017], ["Ga", 0.0, 0.0, 0.2586], ["In", 0.25, 0.25, 0.2586], ["Ga", 0.0, 0.5, 0.2586], ["In", 0.25, 0.75, 0.2586], ["Ga", 0.5, 0.0, 0.2586], ["In", 0.75, 0.25, 0.2586], ["Ga", 0.5, 0.5, 0.2586], ["In", 0.75, 0.75, 0.2586], ["As", 0.1151, 0.375, 0.2155], ["As", 0.385, 0.125, 0.2155], ["As", 0.1151, 0.875, 0.2155], ["As", 0.385, 0.625, 0.2155], ["As", 0.6151, 0.375, 0.2155], ["As", 0.885, 0.125, 0.2155], ["As", 0.6151, 0.875, 0.2155], ["As", 0.885, 0.625, 0.2155], ["Ga", 0.0, 0.25, 0.1724], ["In", 0.25, 0.0, 0.1724], ["Ga", 0.0, 0.75, 0.1724], ["In", 0.25, 0.5, 0.1724], ["Ga", 0.5, 0.25, 0.1724], ["In", 0.75, 0.0, 0.1724], ["Ga", 0.5, 0.75, 0.1724], ["In", 0.75, 0.5, 0.1724], ["As", 0.1151, 0.125, 0.1293], ["As", 0.385, 0.375, 0.1293], ["As", 0.1151, 0.625, 0.1293], ["As", 0.385, 0.875, 0.1293], ["As", 0.6151, 0.125, 0.1293], ["As", 0.885, 0.375, 0.1293], ["As", 0.6151, 0.625, 0.1293], ["As", 0.885, 0.875, 0.1293], ["Ga", 0.9902, 0.0089, 0.0884], ["In", 0.246, 0.2544, 0.0838], ["Ga", 0.0027, 0.5002, 0.0861], ["In", 0.2414, 0.759, 0.0853], ["Ga", 0.495, 0.0099, 0.0867], ["In", 0.7446, 0.2518, 0.0863], ["Ga", 0.4962, 0.5025, 0.0907], ["In", 0.75, 0.7551, 0.0833], ["As", 0.1022, 0.3721, 0.0378], ["As", 0.3976, 0.1463, 0.0418], ["As", 0.1, 0.8911, 0.0465], ["As", 0.3798, 0.6175, 0.0496], ["As", 0.6143, 0.3914, 0.0475], ["As", 0.8759, 0.1284, 0.0414], ["As", 0.6044, 0.8879, 0.0431], ["As", 0.9079, 0.6378, 0.0443], ["Ga", 0.9427, 0.2813, 0.9968], ["In", 0.2503, 0.0135, 0.0119], ["Ga", 0.0192, 0.7652, 0.9953], ["In", 0.2288, 0.5204, 0.0026], ["Ga", 0.5002, 0.2998, 0.9988], ["In", 0.7596, 0.9879, 0.9979], ["Ga", 0.5151, 0.7235, 0.0096], ["In", 0.7677, 0.5049, 0.0106], ["O", 0.7521, 0.0938, 0.6321], ["O", 0.0361, 0.0298, 0.9242], ["O", 0.2423, 0.5397, 0.7653], ["Si", 0.0339, 0.7614, 0.4786], ["O", 0.6593, 0.6168, 0.4588], ["Si", 0.8121, 0.3594, 0.5605], ["O", 0.8567, 0.9464, 0.8168], ["O", 0.8846, 0.4235, 0.4567], ["O", 0.3028, 0.8518, 0.996], ["Si", 0.359, 0.0942, 0.8315], ["Si", 0.6312, 0.6906, 0.6595], ["O", 0.1031, 0.4701, 0.6023], ["O", 0.3852, 0.4969, 0.8271], ["Si", 0.1862, 0.752, 0.6233], ["O", 0.2959, 0.4385, 0.4535], ["Si", 0.8143, 0.0567, 0.8388], ["O", 0.9703, 0.2065, 0.9445], ["O", 0.2246, 0.9848, 0.5374], ["O", 0.9176, 0.0479, 0.5424], ["O", 0.0508, 0.632, 0.4647], ["O", 0.7628, 0.8866, 0.5283], ["O", 0.3907, 0.1782, 0.9261], ["O", 0.3245, 0.1685, 0.5633], ["O", 0.2215, 0.8115, 0.8246], ["O", 0.8323, 0.8474, 0.7498], ["O", 0.6916, 0.3392, 0.8356], ["O", 0.2662, 0.8431, 0.6443], ["O", 0.3362, 0.8734, 0.922], ["O", 0.5732, 0.0459, 0.4661], ["Si", 0.3801, 0.4673, 0.9299], ["Si", 0.0966, 0.8678, 0.8202], ["O", 0.3268, 0.0313, 0.6803], ["O", 0.7834, 0.592, 0.8658], ["O", 0.7726, 0.1601, 0.8095], ["O", 0.5717, 0.2205, 0.8836], ["Si", 0.2885, 0.4505, 0.799], ["Si", 0.2946, 0.1464, 0.7026], ["O", 0.3481, 0.9304, 0.4511], ["O", 0.058, 0.8878, 0.8659], ["O", 0.0931, 0.2008, 0.7941], ["Ta", 0.3282, 0.8312, 0.8691], ["O", 0.8808, 0.8197, 0.5896], ["O", 0.8531, 0.2645, 0.6674], ["Si", 0.9109, 0.0884, 0.9203], ["O", 0.8066, 0.9426, 0.6841], ["O", 0.5835, 0.2214, 0.9632], ["Si", 0.996, 0.7702, 0.5701], ["O", 0.4421, 0.7052, 0.963], ["O", 0.3059, 0.3773, 0.9044], ["O", 0.3585, 0.3488, 0.5201], ["O", 0.8456, 0.3833, 0.9792], ["O", 0.2146, 0.0428, 0.6127], ["O", 0.9248, 0.7494, 0.6899], ["O", 0.5513, 0.2557, 0.7839], ["O", 0.2997, 0.1499, 0.4862], ["Ta", 0.304, 0.3845, 0.6552], ["O", 0.5611, 0.0319, 0.9243], ["O", 0.0892, 0.3859, 0.7493], ["Ta", 0.6136, 0.1869, 0.8318], ["Si", 0.1514, 0.4993, 0.7323], ["O", 0.6682, 0.2551, 0.4725], ["Si", 0.4648, 0.5732, 0.8557], ["Si", 0.8251, 0.2072, 0.6247], ["O", 0.157, 0.6804, 0.9868], ["O", 0.2584, 0.238, 0.6674], ["O", 0.5921, 0.98, 0.6666], ["Si", 0.9773, 0.5262, 0.6054], ["O", 0.6611, 0.6599, 0.9955], ["O", 0.7649, 0.8141, 0.8832], ["O", 0.7065, 0.0983, 0.5255], ["O", 0.7045, 0.7435, 0.6956], ["Si", 0.8636, 0.8241, 0.7945], ["O", 0.4271, 0.962, 0.6162], ["Si", 0.7374, 0.7456, 0.968], ["Si", 0.0782, 0.3364, 0.794], ["O", 0.8021, 0.6619, 0.9377], ["O", 0.7935, 0.3135, 0.7438], ["O", 0.751, 0.2841, 0.5946], ["O", 0.3426, 0.654, 0.479], ["O", 0.1167, 0.6964, 0.6587], ["O", 0.1938, 0.7441, 0.9008], ["Si", 0.102, 0.142, 0.94], ["O", 0.1838, 0.1207, 0.7296], ["O", 0.584, 0.5693, 0.6767], ["Ta", 0.6327, 0.9108, 0.8973], ["O", 0.492, 0.5525, 0.5385], ["O", 0.4935, 0.0821, 0.8241], ["O", 0.0967, 0.0505, 0.4609], ["Si", 0.7195, 0.613, 0.8248], ["O", 0.0274, 0.8211, 0.9451], ["Ta", 0.731, 0.7895, 0.5722], ["Si", 0.8318, 0.6947, 0.8926], ["O", 0.6875, 0.0331, 0.8574], ["O", 0.1067, 0.8196, 0.5922], ["O", 0.3921, 0.6862, 0.8621], ["Ta", 0.356, 0.5069, 0.4984], ["Si", 0.0076, 0.6465, 0.6801], ["O", 0.7627, 0.5155, 0.7931], ["Si", 0.7554, 0.2686, 0.7007], ["Si", 0.2191, 0.5245, 0.5829], ["Si", 0.3063, 0.972, 0.6381], ["O", 0.5843, 0.6006, 0.8332], ["O", 0.9909, 0.6366, 0.5787], ["O", 0.0538, 0.5877, 0.7203], ["O", 0.9962, 0.7886, 0.8003], ["Si", 0.6146, 0.1482, 0.4941], ["O", 0.5154, 0.4712, 0.4737], ["O", 0.8314, 0.8212, 0.9913], ["O", 0.3413, 0.3427, 0.776], ["O", 0.3334, 0.2146, 0.8526], ["O", 0.7045, 0.1407, 0.7053], ["O", 0.3051, 0.4307, 0.6037], ["O", 0.8914, 0.1092, 0.8735], ["O", 0.6968, 0.6691, 0.5374], ["Si", 0.3754, 0.217, 0.5223], ["O", 0.6239, 0.8903, 0.5941], ["O", 0.8007, 0.0355, 0.9398], ["O", 0.1637, 0.137, 0.9806], ["O", 0.2256, 0.4707, 0.6921], ["O", 0.3175, 0.9906, 0.8575], ["O", 0.6669, 0.3599, 0.6833], ["O", 0.2326, 0.5292, 0.5372], ["O", 0.8438, 0.0245, 0.47], ["O", 0.289, 0.5623, 0.9447], ["Si", 0.9673, 0.1662, 0.5587], ["O", 0.5099, 0.8602, 0.8714], ["Si", 0.5406, 0.9013, 0.6319], ["O", 0.9502, 0.3603, 0.8111], ["Si", 0.1658, 0.0957, 0.7763], ["O", 0.4573, 0.3934, 0.6618], ["Si", 0.5285, 0.1644, 0.9253], ["O", 0.4766, 0.5134, 0.8987], ["O", 0.7196, 0.4252, 0.5334], ["Si", 0.4547, 0.3011, 0.7541], ["O", 0.506, 0.1838, 0.5207], ["O", 0.1042, 0.1641, 0.5555], ["O", 0.9964, 0.7834, 0.5237], ["O", 0.946, 0.1778, 0.6056], ["O", 0.5097, 0.4142, 0.733], ["O", 0.4222, 0.4077, 0.9702], ["O", 0.2965, 0.0946, 0.79], ["O", 0.9042, 0.2762, 0.5385], ["O", 0.5237, 0.775, 0.6507], ["O", 0.8808, 0.4518, 0.5861], ["Ta", 0.2913, 0.7481, 0.9557], ["Si", 0.8157, 0.8193, 0.7044], ["O", 0.7032, 0.6881, 0.6192], ["O", 0.1736, 0.2005, 0.9056], ["O", 0.4051, 0.2072, 0.7229], ["O", 0.937, 0.8265, 0.4519], ["Si", 0.5604, 0.4411, 0.6897], ["Si", 0.0609, 0.7906, 0.9009], ["Ta", 0.7971, 0.3611, 0.7964], ["Si", 0.2137, 0.0909, 0.5685], ["Ta", 0.6253, 0.5414, 0.5118], ["Si", 0.8084, 0.012, 0.515], ["O", 0.1731, 0.4022, 0.8201], ["O", 0.7675, 0.7326, 0.808], ["O", 0.1039, 0.982, 0.7922], ["O", 0.9669, 0.6979, 0.8857], ["Si", 0.3015, 0.2434, 0.8976], ["O", 0.2505, 0.6472, 0.6022], ["O", 0.648, 0.8331, 0.9473], ["O", 0.9489, 0.5538, 0.6511], ["Si", 0.714, 0.0379, 0.673], ["Ta", 0.2255, 0.9908, 0.4823], ["O", 0.157, 0.8329, 0.4771]]}, "structure_after_r2scan": {"lattice_angstrom": [[11.782, 0.0, 0.0], [0.0, 11.782, 0.0], [0.0, 0.0, 34.165]], "sites_fractional": [["Ga", 0.9661, 0.9725, 0.4365], ["In", 0.2646, 0.2651, 0.4324], ["Ga", 0.9847, 0.5047, 0.431], ["In", 0.2732, 0.74, 0.4336], ["Ga", 0.481, 0.9901, 0.4277], ["In", 0.7923, 0.2804, 0.4358], ["Ga", 0.5489, 0.52, 0.4222], ["In", 0.7613, 0.7367, 0.4308], ["As", 0.1071, 0.3705, 0.391], ["As", 0.3857, 0.133, 0.3867], ["As", 0.1178, 0.8622, 0.3888], ["As", 0.4002, 0.6238, 0.3857], ["As", 0.6339, 0.3652, 0.3865], ["As", 0.889, 0.1248, 0.391], ["As", 0.6142, 0.8669, 0.3907], ["As", 0.8872, 0.6256, 0.3824], ["Ga", 0.9994, 0.2468, 0.3455], ["In", 0.2447, 0.9968, 0.3464], ["Ga", 0.0054, 0.7538, 0.3433], ["In", 0.2477, 0.4956, 0.3473], ["Ga", 0.5052, 0.2549, 0.344], ["In", 0.7494, 0.0026, 0.3477], ["Ga", 0.5041, 0.7517, 0.3431], ["In", 0.7498, 0.4991, 0.3427], ["As", 0.1151, 0.125, 0.3017], ["As", 0.385, 0.375, 0.3017], ["As", 0.1151, 0.625, 0.3017], ["As", 0.385, 0.875, 0.3017], ["As", 0.6151, 0.125, 0.3017], ["As", 0.885, 0.375, 0.3017], ["As", 0.6151, 0.625, 0.3017], ["As", 0.885, 0.875, 0.3017], ["Ga", 0.0, 0.0, 0.2586], ["In", 0.25, 0.25, 0.2586], ["Ga", 0.0, 0.5, 0.2586], ["In", 0.25, 0.75, 0.2586], ["Ga", 0.5, 0.0, 0.2586], ["In", 0.75, 0.25, 0.2586], ["Ga", 0.5, 0.5, 0.2586], ["In", 0.75, 0.75, 0.2586], ["As", 0.1151, 0.375, 0.2155], ["As", 0.385, 0.125, 0.2155], ["As", 0.1151, 0.875, 0.2155], ["As", 0.385, 0.625, 0.2155], ["As", 0.6151, 0.375, 0.2155], ["As", 0.885, 0.125, 0.2155], ["As", 0.6151, 0.875, 0.2155], ["As", 0.885, 0.625, 0.2155], ["Ga", 0.0, 0.25, 0.1724], ["In", 0.25, 0.0, 0.1724], ["Ga", 0.0, 0.75, 0.1724], ["In", 0.25, 0.5, 0.1724], ["Ga", 0.5, 0.25, 0.1724], ["In", 0.75, 0.0, 0.1724], ["Ga", 0.5, 0.75, 0.1724], ["In", 0.75, 0.5, 0.1724], ["As", 0.1151, 0.125, 0.1293], ["As", 0.385, 0.375, 0.1293], ["As", 0.1151, 0.625, 0.1293], ["As", 0.385, 0.875, 0.1293], ["As", 0.6151, 0.125, 0.1293], ["As", 0.885, 0.375, 0.1293], ["As", 0.6151, 0.625, 0.1293], ["As", 0.885, 0.875, 0.1293], ["Ga", 0.9935, 0.0054, 0.0872], ["In", 0.2457, 0.2548, 0.0837], ["Ga", 0.0033, 0.5011, 0.0848], ["In", 0.2438, 0.7559, 0.087], ["Ga", 0.4942, 0.0097, 0.0865], ["In", 0.7484, 0.2481, 0.0859], ["Ga", 0.5027, 0.4945, 0.0908], ["In", 0.7515, 0.7556, 0.0837], ["As", 0.1016, 0.3707, 0.0367], ["As", 0.3973, 0.1465, 0.0409], ["As", 0.1049, 0.8848, 0.0455], ["As", 0.3783, 0.6079, 0.0524], ["As", 0.6184, 0.3852, 0.0453], ["As", 0.8769, 0.1233, 0.0396], ["As", 0.6053, 0.8869, 0.043], ["As", 0.9072, 0.64, 0.0425], ["Ga", 0.9397, 0.2767, 0.9955], ["In", 0.2449, 0.0192, 0.011], ["Ga", 0.0259, 0.7577, 0.9935], ["In", 0.2352, 0.5158, 0.0014], ["Ga", 0.5066, 0.2888, 0.9961], ["In", 0.7541, 0.9874, 0.9954], ["Ga", 0.5207, 0.7125, 0.0159], ["In", 0.7703, 0.5021, 0.0084], ["O", 0.7315, 0.0835, 0.6301], ["O", 0.0349, 0.0223, 0.9229], ["O", 0.2272, 0.5204, 0.7658], ["Si", 0.0348, 0.7431, 0.4779], ["O", 0.6563, 0.6036, 0.4572], ["Si", 0.8171, 0.3446, 0.5595], ["O", 0.8428, 0.9359, 0.8108], ["O", 0.8795, 0.4195, 0.4553], ["O", 0.2786, 0.878, 0.9772], ["Si", 0.3514, 0.0721, 0.8322], ["Si", 0.6198, 0.6639, 0.658], ["O", 0.1285, 0.4421, 0.6106], ["O", 0.3842, 0.4611, 0.8235], ["Si", 0.1825, 0.7348, 0.6246], ["O", 0.2918, 0.4267, 0.4529], ["Si", 0.8081, 0.0433, 0.8362], ["O", 0.9619, 0.199, 0.9409], ["O", 0.2194, 0.9744, 0.5371], ["O", 0.9199, 0.0274, 0.5431], ["O", 0.0611, 0.6191, 0.4603], ["O", 0.769, 0.8676, 0.5312], ["O", 0.3844, 0.1623, 0.9263], ["O", 0.3202, 0.1574, 0.5635], ["O", 0.206, 0.7916, 0.8198], ["O", 0.8257, 0.8311, 0.7445], ["O", 0.6737, 0.3274, 0.8313], ["O", 0.2534, 0.8302, 0.6471], ["O", 0.38, 0.8096, 0.9116], ["O", 0.5741, 0.0344, 0.4658], ["Si", 0.386, 0.4586, 0.9264], ["Si", 0.0842, 0.8529, 0.8168], ["O", 0.3295, 0.0196, 0.6774], ["O", 0.7781, 0.5847, 0.863], ["O", 0.7641, 0.1502, 0.8085], ["O", 0.5654, 0.2073, 0.8837], ["Si", 0.2769, 0.4267, 0.7974], ["Si", 0.2916, 0.1328, 0.6999], ["O", 0.346, 0.9193, 0.4506], ["O", 0.0462, 0.8779, 0.8622], ["O", 0.0889, 0.182, 0.7918], ["Ta", 0.3256, 0.8035, 0.861], ["O", 0.8805, 0.7641, 0.5895], ["O", 0.8297, 0.2522, 0.6668], ["Si", 0.9081, 0.0783, 0.9176], ["O", 0.7941, 0.9202, 0.6774], ["O", 0.581, 0.191, 0.9631], ["Si", 0.0007, 0.732, 0.5697], ["O", 0.4302, 0.6988, 0.9734], ["O", 0.314, 0.3644, 0.9018], ["O", 0.3591, 0.3348, 0.5189], ["O", 0.8468, 0.38, 0.9764], ["O", 0.2105, 0.0267, 0.6122], ["O", 0.9117, 0.7287, 0.6835], ["O", 0.5295, 0.2308, 0.785], ["O", 0.2998, 0.1364, 0.4865], ["Ta", 0.2699, 0.3751, 0.6523], ["O", 0.5476, 0.0104, 0.9181], ["O", 0.0648, 0.3742, 0.7514], ["Ta", 0.6029, 0.1701, 0.832], ["Si", 0.1309, 0.4843, 0.7339], ["O", 0.6691, 0.2437, 0.4756], ["Si", 0.4611, 0.5526, 0.8476], ["Si", 0.8089, 0.1948, 0.6238], ["O", 0.1617, 0.6743, 0.9847], ["O", 0.2481, 0.2236, 0.6655], ["O", 0.5787, 0.9565, 0.6642], ["Si", 0.9956, 0.4946, 0.6079], ["O", 0.6574, 0.6503, 0.9938], ["O", 0.7656, 0.8063, 0.8795], ["O", 0.7065, 0.0775, 0.5258], ["O", 0.6937, 0.7218, 0.6931], ["Si", 0.8516, 0.8114, 0.7899], ["O", 0.4172, 0.9314, 0.613], ["Si", 0.7256, 0.7373, 0.9644], ["Si", 0.0658, 0.3158, 0.7949], ["O", 0.7966, 0.6535, 0.9353], ["O", 0.7679, 0.2975, 0.7417], ["O", 0.7449, 0.2774, 0.593], ["O", 0.3396, 0.6415, 0.4793], ["O", 0.1126, 0.6745, 0.659], ["O", 0.1912, 0.7474, 0.8975], ["Si", 0.094, 0.1384, 0.9392], ["O", 0.1837, 0.1028, 0.7277], ["O", 0.5763, 0.5432, 0.6766], ["Ta", 0.6219, 0.8892, 0.8913], ["O", 0.4937, 0.5329, 0.5365], ["O", 0.4867, 0.06, 0.8266], ["O", 0.0968, 0.0415, 0.4606], ["Si", 0.7176, 0.5971, 0.821], ["O", 0.021, 0.81, 0.9427], ["Ta", 0.7281, 0.7625, 0.5717], ["Si", 0.8284, 0.6858, 0.8903], ["O", 0.683, 0.0213, 0.8558], ["O", 0.1035, 0.7969, 0.5919], ["O", 0.3838, 0.6642, 0.8437], ["Ta", 0.3556, 0.4934, 0.4973], ["Si", 0.0011, 0.6279, 0.68], ["O", 0.7687, 0.4983, 0.7915], ["Si", 0.7297, 0.2467, 0.6994], ["Si", 0.2374, 0.5108, 0.584], ["Si", 0.3015, 0.9543, 0.6371], ["O", 0.5825, 0.5754, 0.8262], ["O", 0.0246, 0.6001, 0.5801], ["O", 0.0375, 0.5796, 0.7228], ["O", 0.9827, 0.7751, 0.7972], ["Si", 0.615, 0.133, 0.4953], ["O", 0.5118, 0.458, 0.471], ["O", 0.8131, 0.8208, 0.9864], ["O", 0.3203, 0.32, 0.7714], ["O", 0.326, 0.1934, 0.8526], ["O", 0.6936, 0.1138, 0.7044], ["O", 0.3278, 0.4218, 0.6029], ["O", 0.8907, 0.0906, 0.8701], ["O", 0.6896, 0.6542, 0.5344], ["Si", 0.375, 0.2027, 0.5225], ["O", 0.6205, 0.8644, 0.5937], ["O", 0.7969, 0.0286, 0.9372], ["O", 0.1511, 0.1391, 0.9807], ["O", 0.1926, 0.4513, 0.6923], ["O", 0.3085, 0.9664, 0.8573], ["O", 0.6284, 0.323, 0.6809], ["O", 0.2343, 0.5156, 0.5382], ["O", 0.8458, 0.0045, 0.4706], ["O", 0.2938, 0.5508, 0.9422], ["Si", 0.9621, 0.1475, 0.56], ["O", 0.5158, 0.838, 0.858], ["Si", 0.5316, 0.8741, 0.6297], ["O", 0.9379, 0.3302, 0.8128], ["Si", 0.1627, 0.0778, 0.7743], ["O", 0.4147, 0.3917, 0.6707], ["Si", 0.5219, 0.1431, 0.9244], ["O", 0.4725, 0.5136, 0.8932], ["O", 0.7326, 0.4199, 0.5329], ["Si", 0.4415, 0.2822, 0.7538], ["O", 0.5056, 0.167, 0.522], ["O", 0.099, 0.1538, 0.5589], ["O", 0.9957, 0.7429, 0.5235], ["O", 0.9309, 0.16, 0.6063], ["O", 0.5051, 0.3971, 0.7368], ["O", 0.4412, 0.3988, 0.9646], ["O", 0.2915, 0.0732, 0.79], ["O", 0.8992, 0.2527, 0.5371], ["O", 0.5124, 0.7486, 0.649], ["O", 0.9064, 0.4188, 0.5855], ["Ta", 0.2932, 0.7418, 0.953], ["Si", 0.8049, 0.7994, 0.6997], ["O", 0.6908, 0.6589, 0.6175], ["O", 0.1687, 0.1973, 0.9056], ["O", 0.4022, 0.1903, 0.7204], ["O", 0.9357, 0.8098, 0.4532], ["Si", 0.5367, 0.4199, 0.6911], ["Si", 0.0548, 0.784, 0.8983], ["Ta", 0.7869, 0.3406, 0.7947], ["Si", 0.2103, 0.0785, 0.5685], ["Ta", 0.6253, 0.5223, 0.5089], ["Si", 0.8101, 0.9927, 0.5156], ["O", 0.1636, 0.3803, 0.8203], ["O", 0.7564, 0.7188, 0.803], ["O", 0.0953, 0.9649, 0.788], ["O", 0.9644, 0.6866, 0.8838], ["Si", 0.2989, 0.2308, 0.8972], ["O", 0.2566, 0.6336, 0.6049], ["O", 0.6295, 0.8077, 0.9401], ["O", 0.9538, 0.5258, 0.6518], ["Si", 0.6994, 0.0173, 0.6699], ["Ta", 0.2234, 0.9786, 0.482], ["O", 0.1534, 0.8215, 0.4785]]}, "definitions": "The barrier for holes is the channel's valence edge less the insulator's, and that for electrons is the insulator's conduction edge less the channel's. By our own rule, the glass's valence edge passes over one filled level for every 20 anions, which in oxides usually puts it 0.2 to 0.7 eV under the highest, and with nitrogen can put it further. Its conduction edge passes over up to as many empty levels that are spread over fewer than ten atoms.", "run_times": ["r²SCAN and HSE06 on the channel's crystal in our DFT code (8 atoms): 279 s on 16 vCPUs (AMD EPYC).", "melt, quench and vibrations of the glass with PET-MAD, 6 runs (124 atoms): 1,035 to 2,204 s each on 4 vCPUs (AMD EPYC, Intel Xeon).", "r²SCAN relaxation of the glass in our DFT code, 6 runs (124 atoms): 179 to 843 s each on 16 vCPUs (AMD EPYC).", "levels of the glass in our DFT code, once with HSE06 and twice with dielectric-dependent PBE0, 6 runs (124 atoms): 319 to 1,192 s each on 16 vCPUs (AMD EPYC, Intel Xeon).", "melt and quench of the insulator on the channel with PET-MAD, 10 runs (255 atoms): 562 to 2,476 s each on 16 vCPUs (AMD EPYC, Intel Xeon).", "r²SCAN relaxation of the stack in our DFT code, 10 runs (255 atoms): 266 to 487 s each on 16 vCPUs (AMD EPYC, Intel Xeon)."]}